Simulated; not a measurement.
{"formula": "Na2Mn(AsO4)(CO3)", "space_group": "P2_1/m", "property": "band gap", "method": {"name": "HSE06, without phonons or spin–orbit coupling", "program": "dft", "known_error": "In our tests on 44 magnetic insulators of 3d metals, HSE06 missed the measured gap, mostly an edge of absorption, by 0.7 eV on average, and was usually too wide."}, "notes": ["The least direct gap is taken within one spin.", "HSE06's band edges were sought on its k-mesh, at points where the ground state's bands lie at or near their edges, and where its own levels pointed to a narrower gap. So a place that symmetry doesn't fix is usually taken from those bands, and is only rough.", "Coordinates of k are in the reciprocal axes of the conventional cell.", "The remaining notes are on the crystal's structure and ground state.", "r²SCAN+U can choose the wrong magnetic order, or give one to a crystal that really has none."], "caution": "The crystal's structure or ground state is in some doubt; see the notes after the results.", "structure": {"cell": {"a": 5.302, "b": 6.618, "c": 9.078, "beta": 90.5}, "sites": [["Na", "4f", 0.2179, 0.0012, 0.2787], ["Mn", "2e", 0.772, 0.25, 0.1494], ["C", "2e", 0.7034, 0.25, 0.4246], ["As", "2e", 0.3017, 0.25, 0.929], ["O", "2e", 0.165, 0.25, 0.0942], ["O", "2e", 0.5032, 0.25, 0.3451], ["O", "2e", 0.624, 0.25, 0.9539], ["O", "2e", 0.7133, 0.25, 0.5617], ["O", "2e", 0.9147, 0.25, 0.3469], ["O", "4f", 0.2216, 0.0474, 0.8269]], "relaxed_in": "r²SCAN+U (U = 1.7 eV on Mn)", "starting_structure": "a calculated one from the Materials Project"}, "values": {"band_gap_eV": 2.31, "gap_type": "indirect", "valence_top_at": "near k = (0, 0.45, 0.5)", "conduction_bottom_at": "near k = (0.21, 0, 0.03)", "least_direct_gap_eV": 2.6, "least_direct_gap_at": "zone-boundary point k = (0, 0, 0.5)", "sizes_of_the_largest_moments_within_atomic_spheres_μB": {"Mn": 3.39}}, "ground_state": {"method": "r²SCAN+U", "program": "dft", "energy_above_hull_meV_per_atom": 0, "band_gap_eV": 0.98, "magnetic_order": "ferromagnetic", "kind_of_order_is_decided_in_this_method": false}, "notes_on_the_results": {"notes": ["Both edges belong to the majority spin.", "The remaining notes are on the crystal's structure and ground state.", "The magnetic order is undecided, since the lowest states are too close to rank with confidence."]}, "run_times": {"this_property": ["HSE06 single point with band energies (24 atoms, 24 k-points, bands at 8 k-points, spin-polarised): 91 s on 16 vCPUs (Intel Xeon)."]}}